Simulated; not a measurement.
{"formula": "Nb6Mo2Ga", "space_group": "P-3m1", "property": "orbital make-up of the electronic states", "method": {"name": "r²SCAN, with Löwdin's projections of the states", "program": "our DFT code", "known_error": "In our tests on 61 crystals, our DFT code and VASP agreed within 0.05 eV on a centre and 1 point on a share nine times in ten, but another choice of orbitals often changes a share by 10 to 60% of itself, and typically moves a centre by 0.1 eV, or by 0.3 for an early metal's d and 0.7 for a metal's p."}, "notes": ["Our DFT code projects the states on free atoms' orbitals, made orthogonal by Löwdin's method, and our own script averages over energy, so counts and shares are approximate.", "A shell's centre is the mean energy of the middle 80% of its filled states, over all its element's atoms, and its marks are the means around their 10% and 90% points. Its count includes its share of the bonds, so a formally empty shell has one too.", "Energies are from the Fermi level, and states are counted down to −17 eV. A shell may have gaps between its marks, so its centre is a mean and needn't be a level. Weight in a distant band can pull a mark far out, and the centre too.", "Densities of states are of both spins, and are converged to about 5%, except beside narrow peaks and in dips. Those at the Fermi level are averaged over about 0.1 eV, so beside a steep edge they take in its tail.", "The rest of the states lies in shells that aren't named, such as most elements' outer s, or in no orbital, as between the atoms. Most metals' empty p shells aren't projected on, so their neighbours' counts and shares take in part of that weight."], "structure": {"cell": {"a": 4.565, "c": 8.526}, "sites": [["Nb", "2c", 0, 0, 0.3253], ["Nb", "2d", "1/3", "2/3", 0.1154], ["Nb", "2d", "1/3", "2/3", 0.4496], ["Mo", "2d", "1/3", "2/3", 0.7882], ["Ga", "1a", 0, 0, 0]], "relaxed_in": "r²SCAN", "starting_structure": "a calculated one from the Alexandria database"}, "values": {"filled_shells": {"Nb 4d": {"electrons_per_atom": 4.2, "centre_eV": -1.98, "lower_mark_eV": -3.8, "upper_mark_eV": -0.5}, "Mo 4d": {"electrons_per_atom": 5.3, "centre_eV": -2.06, "lower_mark_eV": -3.7, "upper_mark_eV": -0.7}, "Ga 4s": {"electrons_per_atom": 1.1, "centre_eV": -7.14, "lower_mark_eV": -8.1, "upper_mark_eV": -2.4}, "Ga 4p": {"electrons_per_atom": 2.3, "centre_eV": -2.93, "lower_mark_eV": -4.6, "upper_mark_eV": -0.7}}, "states_at_the_fermi_level_per_eV_per_atom": 0.59, "mean_states_per_eV_per_atom_in_ranges_from_the_fermi_level": {"−1.5 to 0 eV": 1.08, "−0.3 to 0 eV": 0.67, "0 to 0.3 eV": 0.47, "0 to 1.5 eV": 0.61}, "shares_at_the_fermi_level_percent": {"Nb 4d": 66, "Mo 4d": 13, "Ga 4p": 5, "Ga 4s": 1, "the rest": 15}, "states_at_the_fermi_level_per_eV_per_atom_of_its_element": {"Nb 4d": 0.59, "Mo 4d": 0.35, "Ga 4s": 0.06, "Ga 4p": 0.28}}, "ground_state": {"method": "r²SCAN", "program": "our DFT code", "energy_above_hull_meV_per_atom": 61, "magnetic_order": "none"}, "notes_on_the_results": {"notes": ["Within 1.5 eV of the Fermi level the density of states, per eV and atom and averaged over about 0.1 eV, is highest (1.41) at the lower end of that range. Within 1.5 eV of the Fermi level it is lowest (0.30) at +1.40 eV."]}, "run_times": {"this_property": ["Our DFT code, r²SCAN single point with density of states (9 atoms, 324 k-points, 2,312-point k-mesh for the density of states): 20 s on 16 vCPUs (AMD EPYC)."]}}